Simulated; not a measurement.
{"formula": "BaYAgTe3", "space_group": "Cmcm", "property": "infrared spectrum", "method": {"name": "r²SCAN+rVV10, from the harmonic vibrations at Γ and the Born charges, with the response to a field in r²SCAN", "program": "dft", "known_error": "In our tests of r²SCAN on 200 measured infrared and Raman lines of 41 crystals, half of the frequencies were within 1.6% and nine in ten within 7%, soft ones worst, but no intensity was compared with a measurement."}, "notes": ["By symmetry, the optical modes are 5Ag + 4B1g + B2g + 5B3g, seen in Raman spectra alone; 6B1u + 6B2u + 4B3u, seen in infrared spectra alone; and 2Au, seen in neither.", "The lines are at their harmonic, transverse frequencies. Stability away from Γ wasn't calculated. Intensities are areas, averaged over directions and for a mole of the formula as it's written. A relative one has the largest as 100, and is null where symmetry forbids the line. Brackets give the direction of the field that is absorbed. Only the main shares of the kinetic energy are given. A line with no motion named may still stretch bonds.", "The values leave out spin–orbit coupling.", "The remaining notes are on the crystal's structure and ground state.", "r²SCAN+rVV10 puts Cu's and Ag's filled d levels too high, so such a compound's gap is typically 0.6 to 1.1 eV too narrow, and can close.", "With spin–orbit coupling a gap in r²SCAN+rVV10 is usually too narrow, so it needn't be nearer the real one than the gap without."], "structure": {"cell": {"a": 4.505, "b": 14.955, "c": 11.417}, "sites": [["Ag", "4c", 0, 0.4683, 0.25], ["Ba", "4c", 0, 0.7551, 0.25], ["Y", "4a", 0, 0, 0], ["Te", "4c", 0, 0.0797, 0.25], ["Te", "8f", 0, 0.3608, 0.0509]], "relaxed_in": "r²SCAN+rVV10", "starting_structure": "a measured one from the Crystallography Open Database"}, "values": {"infrared_active_lines": 16, "strongest_line_cm-1": 118, "its_intensity_km_per_mol": 371, "total_intensity_km_per_mol": 1119, "highest_polar_longitudinal_frequency_cm-1": 180, "lines": [{"frequency_cm-1": 37, "symmetry": "B1u (∥ c)", "relative_intensity": 1, "raman_active": false, "kinetic_energy": "Te 51%, Ba 26%, Y 18%"}, {"frequency_cm-1": 40, "symmetry": "B1g", "relative_intensity": null, "raman_active": true, "kinetic_energy": "Ag 52%, Te 32%, Ba 16%"}, {"frequency_cm-1": 47, "symmetry": "B3u (∥ a)", "relative_intensity": 0, "raman_active": false, "kinetic_energy": "Ag 46%, Te 42%"}, {"frequency_cm-1": 47, "symmetry": "Au", "relative_intensity": null, "raman_active": false, "kinetic_energy": "Te 68%, Y 32%"}, {"frequency_cm-1": 49, "symmetry": "Ag", "relative_intensity": null, "raman_active": true, "kinetic_energy": "Te 39%, Ag 39%, Ba 22%"}, {"frequency_cm-1": 54, "symmetry": "B3g", "relative_intensity": null, "raman_active": true, "kinetic_energy": "Ag 49%, Te 45%"}, {"frequency_cm-1": 58, "symmetry": "B1u (∥ c)", "relative_intensity": 0, "raman_active": false, "kinetic_energy": "Te 48%, Ag 29%, Y 20%"}, {"frequency_cm-1": 65, "symmetry": "B3g", "relative_intensity": null, "raman_active": true, "kinetic_energy": "Ba 74%"}, {"frequency_cm-1": 68, "symmetry": "B1g", "relative_intensity": null, "raman_active": true, "kinetic_energy": "Ba 55%, Te 30%, Ag 16%"}, {"frequency_cm-1": 69, "symmetry": "B2u (∥ b)", "relative_intensity": 0, "raman_active": false, "kinetic_energy": "Te 50%, Ag 38%"}, {"frequency_cm-1": 75, "symmetry": "Ag", "relative_intensity": null, "raman_active": true, "kinetic_energy": "Ba 64%, Te 21%"}, {"frequency_cm-1": 81, "symmetry": "B1u (∥ c)", "relative_intensity": 18, "raman_active": false, "kinetic_energy": "Ba 51%, Te 33%"}, {"frequency_cm-1": 82, "symmetry": "B3u (∥ a)", "relative_intensity": 2, "raman_active": false, "kinetic_energy": "Ba 75%"}, {"frequency_cm-1": 85, "symmetry": "B2u (∥ b)", "relative_intensity": 32, "raman_active": false, "kinetic_energy": "Ba 68%, Te 30%"}, {"frequency_cm-1": 91, "symmetry": "B2g", "relative_intensity": null, "raman_active": true, "kinetic_energy": "Te 100%"}, {"frequency_cm-1": 99, "symmetry": "B1g", "relative_intensity": null, "raman_active": true, "kinetic_energy": "Te 71%, Ba 27%"}, {"frequency_cm-1": 103, "symmetry": "B3g", "relative_intensity": null, "raman_active": true, "kinetic_energy": "Te 87%"}, {"frequency_cm-1": 113, "symmetry": "Ag", "relative_intensity": null, "raman_active": true, "kinetic_energy": "Te 91%"}, {"frequency_cm-1": 115, "symmetry": "B2u (∥ b)", "relative_intensity": 5, "raman_active": false, "kinetic_energy": "Te 43%, Ag 28%, Y 26%", "motion": "stretches Ag–Te"}, {"frequency_cm-1": 116, "symmetry": "Au", "relative_intensity": null, "raman_active": false, "kinetic_energy": "Y 68%, Te 32%"}, {"frequency_cm-1": 118, "symmetry": "B3u (∥ a)", "relative_intensity": 100, "raman_active": false, "kinetic_energy": "Y 63%, Te 34%"}, {"frequency_cm-1": 124, "symmetry": "B2u (∥ b)", "relative_intensity": 4, "raman_active": false, "kinetic_energy": "Te 81%"}, {"frequency_cm-1": 125, "symmetry": "B1u (∥ c)", "relative_intensity": 56, "raman_active": false, "kinetic_energy": "Te 41%, Ag 31%, Y 27%", "motion": "stretches Ag–Te"}, {"frequency_cm-1": 126, "symmetry": "Ag", "relative_intensity": null, "raman_active": true, "kinetic_energy": "Te 69%, Ag 28%", "motion": "stretches Ag–Te"}, {"frequency_cm-1": 126, "symmetry": "B3g", "relative_intensity": null, "raman_active": true, "kinetic_energy": "Te 91%"}, {"frequency_cm-1": 132, "symmetry": "B1g", "relative_intensity": null, "raman_active": true, "kinetic_energy": "Te 68%, Ag 30%", "motion": "stretches Ag–Te"}, {"frequency_cm-1": 132, "symmetry": "Ag", "relative_intensity": null, "raman_active": true, "kinetic_energy": "Te 79%, Ag 19%", "motion": "stretches Ag–Te"}, {"frequency_cm-1": 133, "symmetry": "B3u (∥ a)", "relative_intensity": 14, "raman_active": false, "kinetic_energy": "Te 67%, Ag 30%", "motion": "stretches Ag–Te"}, {"frequency_cm-1": 137, "symmetry": "B3g", "relative_intensity": null, "raman_active": true, "kinetic_energy": "Te 63%, Ag 37%", "motion": "stretches Ag–Te"}, {"frequency_cm-1": 144, "symmetry": "B1u (∥ c)", "relative_intensity": 37, "raman_active": false, "kinetic_energy": "Te 48%, Y 46%"}, {"frequency_cm-1": 156, "symmetry": "B1u (∥ c)", "relative_intensity": 0, "raman_active": false, "kinetic_energy": "Y 69%, Te 25%"}, {"frequency_cm-1": 160, "symmetry": "B2u (∥ b)", "relative_intensity": 2, "raman_active": false, "kinetic_energy": "Y 75%, Te 21%"}, {"frequency_cm-1": 164, "symmetry": "B2u (∥ b)", "relative_intensity": 31, "raman_active": false, "kinetic_energy": "Y 70%, Te 22%"}]}, "ground_state": {"method": "r²SCAN+rVV10", "program": "dft", "energy_above_hull_meV_per_atom": 0, "magnetic_order": "none"}, "notes_on_the_results": {"notes": ["The Born charges, as means over directions and each element's atoms, are 0.62 for Ag, 2.98 for Ba, 3.76 for Y and −2.45 for Te."]}, "run_times": {"this_property": ["r²SCAN+rVV10 finite-difference Γ-point phonons with their ground state (12 atoms, 81 k-points): 96 s on 16 vCPUs (AMD EPYC).", "r²SCAN DFPT permittivity and Born charges with their ground state (12 atoms, 81 k-points, 81-point k-mesh for the density and further k-points of its own for the field's response): 52 s on 16 vCPUs (AMD EPYC).", "Together these used 39 vCPU-minutes."]}}